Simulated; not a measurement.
{"formula": "Ru2Rh3Pt3", "space_group": "Immm", "property": "electric field gradients and quadrupole couplings", "method": {"name": "r²SCAN", "program": "dft", "known_error": "These runs use's own PAW data, which differ from the ground state's."}, "notes": ["The gradients are for atoms at rest. Vzz is the tensor's principal value of largest size. A coupling is the size of eQVzz/h, for the isotope's tabulated quadrupole moment Q (Stone, IAEA, INDC(NDS)-0833, 2021). A site's number counts its element's sites in the structure's order.", "Spin–orbit coupling is left out, which can move the gradients at and beside Pt. In our tests it moved some heavy elements' by next to nothing, and Bi's in Bi₂Se₃ by over half."], "caution": "Some of these results are doubtful; see the notes after them.", "values": {"sites": {"Ru": {"Vzz_1e21_V_per_m2": -1.8, "asymmetry": 0.03, "isotope": "101Ru", "quadrupole_coupling_size_MHz": 20.0, "highest_NQR_line_MHz": 6.0}, "Rh1": {"Vzz_1e21_V_per_m2": 1.61, "asymmetry": 0.33}, "Rh2": {"Vzz_1e21_V_per_m2": -0.21, "asymmetry": 0.87}, "Pt1": {"Vzz_1e21_V_per_m2": 2.73, "asymmetry": 0.82, "Vzz_axis": "along c"}, "Pt2": {"Vzz_1e21_V_per_m2": 0.29, "asymmetry": 0.48, "Vzz_axis": "along b"}}}, "structure": {"cell": {"a": 3.829, "b": 3.83, "c": 15.519}, "sites": [["Ru", "4i", 0, 0, 0.2506], ["Rh", "2a", 0, 0, 0], ["Rh", "4j", 0.5, 0, 0.3696], ["Pt", "2c", 0.5, 0.5, 0], ["Pt", "4j", 0.5, 0, 0.1283]], "relaxed_in": "r²SCAN", "starting_structure": "a calculated one from the Alexandria database"}, "ground_state": {"method": "r²SCAN", "program": "dft", "energy_above_hull_meV_per_atom": 9, "magnetic_order": "none"}, "notes_on_the_results": {"notes": ["By Löwdin's projections in the DFT code, Pt1's d orbitals hold 8.91 electrons, and dxy + dx²−y² − (dxz + dyz)/2 − dz² is −0.02, with z along the axis of Vzz; Pt2's d orbitals hold 8.81 electrons, and dxy + dx²−y² − (dxz + dyz)/2 − dz² is 0.00, with z along the axis of Vzz. These counts move charge from anions to cations, so they compare only between sites with like neighbours, and to about 0.03 electron. A positive imbalance makes Vzz more positive, but uneven p orbitals, which aren't counted, often outweigh it.", "The gradient at Pt1 and Pt2 is what is left of large parts that cancel.", "At Ru, Rh1 and Rh2, a coarser mesh of k-points may change the gradient by up to a quarter, or by 0.04 × 10²¹ V/m² where it is small.", "We haven't compared a gradient at Pt1 and Pt2 with measurement, so the known error doesn't cover it.", "Where the asymmetry is near 1, Vzz's sign and axis say little."]}, "run_times": {"this_property": ["r²SCAN single point with electric field gradients (8 atoms, 3,888 k-points): 3.0 min on 4 vCPUs (Intel Xeon).", "r²SCAN single point with electric field gradients on a coarser k-mesh as a check (8 atoms, 1,600 k-points): 56 s on 4 vCPUs (Intel Xeon).", "r²SCAN single point (8 atoms, 800 k-points): 39 s on 4 vCPUs (AMD EPYC).", "Together these used 18 vCPU-minutes."]}}